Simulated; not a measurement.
{"formula": "Sr4Ag", "space_group": "Fdd2", "property": "electric field gradients and quadrupole couplings", "method": {"name": "r²SCAN", "program": "dft", "known_error": "In our tests on 74 crystals, 83 quadrupole couplings of various elements lay typically 10% from the measured ones, and within 25% four times in five, though small ones can be far off."}, "notes": ["The gradients are for atoms at rest. Vzz is the tensor's principal value of largest size. A coupling is the size of eQVzz/h, for the isotope's tabulated quadrupole moment Q (Stone, IAEA, INDC(NDS)-0833, 2021). A site's number counts its element's sites in the structure's order."], "caution": "Some of these results are doubtful; see the notes after them.", "structure": {"cell": {"a": 14.646, "b": 15.341, "c": 8.831}, "sites": [["Sr", "16b", 0.1232, 0.166, 0], ["Sr", "16b", 0.1251, 0.1675, 0.4987], ["Ag", "8a", 0, 0, 0.5033]], "relaxed_in": "r²SCAN", "starting_structure": "a calculated one from the Alexandria database"}, "values": {"sites": {"Sr1": {"Vzz_1e21_V_per_m2": -3.03, "asymmetry": 0.14, "Vzz_axis": "towards a neighbouring Ag", "isotope": "87Sr", "quadrupole_coupling_size_MHz": 22.3, "highest_NQR_line_MHz": 3.71}, "Sr2": {"Vzz_1e21_V_per_m2": -4.43, "asymmetry": 0.24, "Vzz_axis": "at 24° to its shortest bond (to Ag)", "isotope": "87Sr", "quadrupole_coupling_size_MHz": 32.7, "highest_NQR_line_MHz": 5.42}, "Ag": {"Vzz_1e21_V_per_m2": 1.05, "asymmetry": 0.04}}}, "ground_state": {"method": "r²SCAN", "program": "dft", "energy_above_hull_meV_per_atom": 36, "magnetic_order": "none"}, "notes_on_the_results": {"notes": ["At Ag, a coarser mesh of k-points may change the gradient by up to a quarter, or by 0.04 × 10²¹ V/m² where it is small."]}, "run_times": {"this_property": ["r²SCAN single point with electric field gradients, 2 runs (10 atoms): 21 s (360 k-points) and 48 s (864 k-points) on 16 vCPUs (AMD EPYC)."]}}